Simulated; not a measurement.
{"formula": "C5H11N", "space_group": "P2_1/c", "property": "effective masses", "method": {"name": "r²SCAN+rVV10 without spin–orbit coupling or phonons, as the bare bands' conductivity masses, averaged over each edge's carriers at 300 K", "program": "The DFT code and BoltzTraP2 26.3.1"}, "notes": ["A carrier's mass is the harmonic mean over directions.", "The distance to the next band is the least at one k-point, among the states within 0.1 eV of the edge.", "Coordinates of k are in the reciprocal axes of the conventional cell.", "The remaining notes are on the crystal's structure and ground state.", "In a crystal of molecules, the gap in r²SCAN+rVV10 was typically 35 to 45% narrower than by G₀W₀ in our tests."], "caution": "Some of these results are doubtful; see the notes after them.", "values": {"electron_mass_mₑ": 1.7, "electron_masses_by_direction_mₑ": {"at 7° from c": 1.1, "along b": 2.1, "at 7° from the normal to the bc plane": 2.9}, "electron_density_of_states_mass_mₑ": 1.8, "effective_density_of_conduction_states_at_300_K_per_cm3": 6.1e+19, "conduction_bottom_at": "Γ", "distance_to_the_next_conduction_band_eV": 0.31, "hole_mass_mₑ": 5.5, "hole_masses_by_direction_mₑ": {"along b": 3.7, "at 3° from the normal to the bc plane": 4.0, "at 3° from c": 46}, "hole_density_of_states_mass_mₑ": 5.5, "effective_density_of_valence_states_at_300_K_per_cm3": 3.3e+20, "valence_top_at": "zone-boundary point k = (0.5, 0, 0)", "distance_to_the_next_valence_band_eV": 0.0}, "structure": {"cell": {"a": 8.441, "b": 5.137, "c": 11.781, "beta": 97.21}, "sites": [["C", "4e", 0.1297, 0.1654, 0.1215], ["C", "4e", 0.1836, 0.1663, 0.2502], ["C", "4e", 0.2671, 0.5882, 0.7874], ["C", "4e", 0.2707, 0.1038, 0.0566], ["C", "4e", 0.3487, 0.6503, 0.6003], ["H", "4e", 0.0375, 0.0161, 0.1016], ["H", "4e", 0.0747, 0.1482, 0.5938], ["H", "4e", 0.0818, 0.196, 0.2977], ["H", "4e", 0.1789, 0.7481, 0.7751], ["H", "4e", 0.2327, 0.0898, 0.9646], ["H", "4e", 0.2671, 0.1724, 0.7712], ["H", "4e", 0.2613, 0.6905, 0.0801], ["H", "4e", 0.3122, 0.5823, 0.8787], ["H", "4e", 0.3589, 0.2612, 0.07], ["H", "4e", 0.4526, 0.695, 0.5567], ["H", "4e", 0.4597, 0.6984, 0.2491], ["N", "4e", 0.4012, 0.6329, 0.7228]], "relaxed_in": "r²SCAN+rVV10", "starting_structure": "a measured one from the Crystallography Open Database"}, "ground_state": {"method": "r²SCAN+rVV10", "program": "dft", "energy_above_hull_meV_per_atom": 78, "magnetic_order": "none"}, "notes_on_the_results": {"notes": ["The remaining notes are on the crystal's structure and ground state.", "Its volume ends 7% smaller than in the measured structure from which it began. The calculation leaves out thermal and zero-point expansion."], "on_the_method": {"known_error": "We have no test on crystals of molecules or on bands as narrow as its holes', whose masses depend strongly on the functional, and whose real carriers often hop as small polarons."}}, "run_times": {"this_property": ["r²SCAN+rVV10 single point with band energies, 6 runs (68 atoms, 24 k-points): from 12 s (bands at 35 k-points) to 32 s (bands at 320 k-points) on 16 vCPUs (AMD EPYC), summing to 2.0 min.", "BoltzTraP2, band interpolation and Boltzmann transport (68 atoms, 6 bands, 545 irreducible k-points): 12 s on 4 vCPUs (Intel Xeon).", "Together these used 33 vCPU-minutes."]}}